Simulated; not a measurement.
{"formula": "LiYbGaF6", "space_group": "P-31c", "property": "orbital make-up of the electronic states", "method": {"name": "r²SCAN, with Löwdin's projections of the states", "program": "our DFT code", "known_error": "In our tests on 61 crystals, our DFT code and VASP agreed within 0.05 eV on a centre and 1 point on a share nine times in ten, but another choice of orbitals often changes a share by 10 to 60% of itself, and typically moves a centre by 0.1 eV, or by 0.3 for an early metal's d and 0.7 for a metal's p."}, "notes": ["Our DFT code projects the states on free atoms' orbitals, made orthogonal by Löwdin's method, and our own script averages over energy, so counts and shares are approximate.", "A shell's centre is the mean energy of the middle 80% of its filled states, over all its element's atoms, and its marks are the means around their 10% and 90% points. Its count includes its share of the bonds, so a formally empty shell has one too.", "Energies are from the Fermi level, and states are counted down to −12 eV, or −17 for Ga 4s. A shell may have gaps between its marks, so its centre is a mean and needn't be a level. Weight in a distant band can pull a mark far out, and the centre too.", "Densities of states are of both spins, and are converged to about 5%, except beside narrow peaks and in dips. Those at the Fermi level are averaged over about 0.1 eV, so beside a steep edge they take in its tail.", "Most metals' empty p shells aren't projected on, so their neighbours' counts and shares take in part of that weight.", "The d shell of Yb is wide enough to take in part of the neighbours' states, so its weight in the filled states and at the Fermi level can be too high.", "These states are calculated without spin–orbit coupling, which would split Yb 4f.", "The remaining notes are on the crystal's structure and ground state.", "r²SCAN binds trivalent Yb too weakly, by about 0.6 eV for each Yb atom beyond its usual error, and divalent YbCl₂ by 0.4, in our tests against measurement."], "caution": "Some of these results are doubtful; see the notes after them.", "values": {"filled_shells": {"Yb 5d": {"electrons_per_atom": 0.6, "centre_eV": -9.1, "lower_mark_eV": -10.3, "upper_mark_eV": -8.1}, "Yb 4f": {"electrons_per_atom": 13.9, "centre_eV": -0.05, "lower_mark_eV": -0.1, "upper_mark_eV": 0.0}, "Ga 4s": {"electrons_per_atom": 0.4, "centre_eV": -11.97, "lower_mark_eV": -12.0, "upper_mark_eV": -10.1}, "Ga 4p": {"electrons_per_atom": 0.6, "centre_eV": -10.18, "lower_mark_eV": -10.5, "upper_mark_eV": -9.4}, "F 2p": {"electrons_per_atom": 5.5, "centre_eV": -8.68, "lower_mark_eV": -10.3, "upper_mark_eV": -7.8}}, "states_at_the_fermi_level_per_eV_per_atom": null, "mean_states_per_eV_per_atom_in_ranges_from_the_fermi_level": {"−1.5 to 0 eV": 1.04, "−0.3 to 0 eV": 5.18, "0 to 0.3 eV": 0.047, "0 to 1.5 eV": 0.072}, "shares_at_the_fermi_level_percent": {"Yb 4f": 99}, "states_at_the_fermi_level_per_eV_per_atom_of_its_element": null}, "structure": {"cell": {"a": 5.1, "c": 9.942}, "sites": [["Li", "2c", "1/3", "2/3", 0.25], ["Yb", "2b", 0, 0, 0], ["Ga", "2d", "2/3", "1/3", 0.25], ["F", "12i", 0.0163, 0.3692, 0.642]], "relaxed_in": "r²SCAN", "starting_structure": "a guess, made by putting other elements into another crystal's structure, and relaxing or resizing it with learned potentials"}, "ground_state": {"method": "r²SCAN", "program": "our DFT code", "energy_above_hull_meV_per_atom": 55, "magnetic_order": "none"}, "notes_on_the_results": {"notes": ["What a shell has below the lowest energy that is counted, as in the 2s bands of N, O and F, is left out, so its count can be short. That limit may run through a band here, so the marks and centres of Ga 4p and F 2p may depend on it.", "No value is given for the states at the Fermi level, since the states vary too steeply with energy there for an average to describe them.", "Within 1.5 eV of the Fermi level the density of states, per eV and atom and averaged over about 0.1 eV, is highest (8.24) at −0.05 eV. It stays above half of that from −0.13 to +0.03 eV. Unaveraged, it is under 0.002, as in a gap or a very light band, from about −7.60 to −0.30 eV.", "The remaining notes are on the crystal's structure and ground state.", "r²SCAN puts ytterbium's filled 4f states too high, which often closes a gap. In that functional the crystal's electrons nearly fill whole bands, so the real one may well be a semiconductor."]}, "run_times": {"this_property": ["Our DFT code, r²SCAN single point with density of states (18 atoms, 256 k-points, 1,575-point k-mesh for the density of states): 21 s on 16 vCPUs (AMD EPYC)."]}}